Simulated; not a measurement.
{"formula": "Rb2Cu2NpTe4", "space_group": "C2/m", "property": "relaxed structure and formation energy", "method": {"name": "r²SCAN+rVV10", "program": "dft", "known_error": "On compounds of Pa to Cm in our tests, with or without rVV10, it missed over 50 measured formation enthalpies by 0.07 to 0.08 eV per atom and 147 volumes by 2.2% on average."}, "notes": ["A learned potential took the relaxation's first steps, and DFT finished it. No distortion of lower symmetry was looked for, except any that an order of spins or orbitals brings, so the crystal may be unstable against one.", "The values with spin–orbit coupling rest on a further run, with no atom moved and the spins started along c. All the others leave it out. With Pa to Cm we haven't tested the coupling's effect on the formation energy against measurement, and it can differ much between functionals and between programs.", "The hull is built from a list of measured and predicted phases of these elements, in the same method. Most of those were relaxed by a learned potential and then loosely by DFT, which in a few left the potential's cell as it was.", "In our tests the cohesive energies of 22 transition metals missed by 0.4 eV per atom on average, and a compound carries its elements' errors in proportion.", "In our tests the cohesive energies of Th to Cm missed by up to 1 eV per atom.", "A label such as Te1 counts that element's sites, in the structure's order.", "The formation energy is relative to bcc Rb, fcc Cu, α-Np and trigonal Te.", "Our list of phases has no other structure of this formula, so none was compared.", "A partly filled 5f shell has several states in r²SCAN, and a calculation can end in one that is up to 0.1 eV per atom above the lowest, with another gap and another ranking of the magnetic orders.", "The moments on neptunium are the spins alone, without the orbital moment, which opposes the spin and is usually as large or larger. The real moments on neptunium, and their order, may be quite different, or they may vanish.", "Neptunium has no stable isotope, so this crystal is radioactive.", "Its gap is called direct or indirect in the zone of the magnetic cell, which is twice as large as the crystal's primitive cell and folds its bands.", "r²SCAN+rVV10 can choose the wrong magnetic order, or give one to a crystal that really has none."], "caution": "Some of these results are doubtful; see the notes after them.", "structure": {"cell": {"a": 15.854, "b": 4.36, "c": 8.569, "beta": 109.13}, "sites": [["Rb", "4i", 0.1356, 0, 0.5588], ["Cu", "4i", 0.3188, 0, 0.0111], ["Np", "2a", 0, 0, 0], ["Te", "4i", 0.2005, 0, 0.1729], ["Te", "4i", 0.4776, 0, 0.2355]], "relaxed_in": "r²SCAN+rVV10", "before_relaxation": {"source": "a calculated one from the Alexandria database", "space_group": "C2/m", "cell": {"a": 16.051, "b": 4.408, "c": 8.686, "beta": 108.67}, "sites": [["Rb", "4i", 0.1362, 0, 0.563], ["Cu", "4i", 0.3222, 0, 0.0134], ["Np", "2a", 0, 0, 0], ["Te", "4i", 0.1996, 0, 0.1683], ["Te", "4i", 0.48, 0, 0.2334]]}}, "values": {"formation_energy_eV_per_atom": -0.912, "energy_above_hull_meV_per_atom": 3, "cohesive_energy_eV_per_atom": 3.67, "band_gap_eV": 0.25, "gap_is_direct": false, "least_direct_gap_eV": 0.32, "density_g_per_cm3": 6.2, "volume_Å3_per_atom": 31.09, "magnetic_order": "antiferromagnetic", "kind_of_order_is_decided_in_this_method": true, "net_moment_μB_per_formula_unit": 0.0, "formation_energy_with_spin_orbit_eV_per_atom": -0.9, "band_gap_with_spin_orbit_eV": 0.23, "dimensions_of_bonding": 3, "is_polar": false, "nearest_neighbours_Å": {"Cu–Te": 2.62, "Np–Te": 3.04, "Rb–Te": 3.59}, "neighbours": {"Rb": "7 Te at 3.59 to 3.77 Å", "Cu": "4 Te (1 at 2.62, 2 at 2.65 and 1 at 2.67 Å) and 2 Cu at 3.05 Å [CuTe₄ tetrahedron]", "Np": "6 Te (2 at 3.04 and 4 at 3.07 Å) [NpTe₆ octahedron]", "Te1": "3 Cu (2 at 2.65 and 1 at 2.67 Å), 1 Np at 3.04 Å and 3 Rb (2 at 3.59 and 1 at 3.77 Å)", "Te2": "1 Cu at 2.62 Å, 2 Np at 3.07 Å and 4 Rb (2 at 3.63 and 2 at 3.76 Å)"}, "shortest_distances_of_other_pairs_Å": {"Cu–Np": 3.63}, "lowest_mixture_of_other_formulas": [{"formula": "RbCu2Te2", "space_group": "I4/mmm", "share_of_atoms": 0.556, "formation_energy_eV_per_atom": -0.502, "structure_is_from": "OQMD"}, {"formula": "RbNpTe2", "space_group": "R-3m", "share_of_atoms": 0.444, "formation_energy_eV_per_atom": -1.432, "structure_is_from": "Alexandria"}], "energy_above_that_mixture_meV_per_atom": 3}, "notes_on_the_results": {"notes": ["Through its 4 Te, Cu shares edges with 2 Cu and 2 Np, and corners with 2 Cu (Cu–Te–Cu 111°) and 1 Np. Through its 6 Te, Np shares edges with 4 Cu and 2 Np, and corners with 2 Cu. That count leaves out Rb.", "The relaxed crystal is itself among the listed phases, one from Alexandria.", "Spin–orbit coupling changes the gap by at most a third, and on average narrows the direct gaps by under a third of the least one, so the bands are taken not to be inverted by it. Its band edges weren't searched for again with spin–orbit coupling, so its gap with that may be too wide.", "In r²SCAN+rVV10, a gap as narrow as this crystal's is often half the real one, or less."]}, "run_times": {"relaxation_and_ground_state": ["The learned potential PET-OMat, first guess at the structure, which DFT may not use (9 atoms): 10 s on 4 vCPUs (AMD EPYC).", "r²SCAN+rVV10 single point (9 atoms, 36 k-points, spin-polarised): 90 s on 4 vCPUs (Intel Xeon).", "r²SCAN+rVV10 single point, 10 runs (spin-polarised): from 54 s (18 atoms, 64 k-points, light settings) to 5.8 min (18 atoms, 200 k-points) on 16 vCPUs, summing to 33 min.", "r²SCAN+rVV10 relaxation, 2 runs (9 atoms, spin-polarised): 3.1 min (80 k-points, 9 steps) and 4.8 min (144 k-points, 2 steps) on 16 vCPUs.", "r²SCAN+rVV10 single point with band energies, 3 runs (18 atoms, spin-polarised): from 2.3 min (3×3×3 k-mesh, bands at 13 k-points) to 7.0 min (200 k-points, bands at 142 k-points) on 16 vCPUs, summing to 12 min.", "r²SCAN+rVV10+SOC single point with band energies (18 atoms, 3×3×3 k-mesh, bands at 13 k-points): 19 min on 16 vCPUs (Intel Xeon).", "Together these used 20 vCPU-hours."]}}